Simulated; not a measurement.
{"formula": "CaBe13", "space_group": "Fm-3c", "property": "phonon-limited electrical resistivity", "method": {"name": "Harmonic phonons and their coupling to the electrons by linear response in r²SCAN, without spin–orbit coupling, and then the Boltzmann equation, whose result our own script scales to the converged plasma energy", "program": "dft", "known_error": "In our tests it gave 0.35 to 1.6 times the measured resistivities of 37 compounds, and typically 0.85 times."}, "notes": ["The mesh of phonons stands for a supercell 14 Å wide. The electrons' smearing of 0.4 eV, with which the phonons were calculated, can hide a weak charge-density wave. For the sums over the Fermi surface, the phonons and their coupling were interpolated onto a much denser mesh.", "The wire is a square one along an edge of the cubic cell, whose walls scatter every electron diffusely. Wires in other directions may differ: in our two tests on cubic metals, they gave up to 7% more in NiAl, and about twice as much in ReO₃.", "In our tests on 20 superconductors, λ in r²SCAN was typically 1.5 times the value inferred from experiment."], "caution": "Some of these results are doubtful; see the notes after them.", "values": {"resistivity_300K_microohm_cm": 16, "resistivity_rise_300K_percent_per_K": 0.58, "resistivity_77K_microohm_cm": 0.33, "resistivity_of_8nm_wire_along_best_of_three_axes_300K_microohm_cm": 55, "current_weighted_mean_free_path_300K_nm": 22, "drude_lifetime_300K_fs": 33, "electronic_thermal_conductivity_by_wiedemann_franz_300K_W_per_m_K": 46, "plasma_energy_eV": 3.1, "root_mean_square_fermi_speed_1e6_m_per_s": 0.58, "states_of_both_spins_at_fermi_level_per_eV_per_atom": 0.1, "electron_phonon_coupling_lambda": 0.19, "transport_electron_phonon_coupling": 0.2, "phonon_energy_below_which_half_of_the_transport_coupling_lies_meV": 60, "phonon_energy_below_which_half_of_the_resistivity_at_77K_lies_meV": 27}, "structure": {"cell": {"a": 10.247}, "sites": [["Ca", "8a", 0.25, 0.25, 0.25], ["Be", "8b", 0, 0, 0], ["Be", "96i", 0, 0.1119, 0.1766]], "relaxed_in": "r²SCAN", "starting_structure": "a calculated one from the Materials Project"}, "ground_state": {"method": "r²SCAN", "program": "dft", "energy_above_hull_meV_per_atom": 0, "magnetic_order": "none"}, "notes_on_the_results": {"notes": ["In μΩ cm, the resistivity is 1207 times the transport coupling, λ_tr, over the square of the plasma energy in eV, times 0.66 for how fully 300 K excites the phonons, and times 0.95 for the rest: the current favours the states that scatter least, and the bands change within kT of the Fermi level. The rise with temperature and the value at 77 K are by Ziman's formula, which at 77 K lay 10 to 80% above the full Boltzmann equation in our tests.", "The mean free path isn't scaled to the converged plasma energy, and its convergence with the mesh for the Fermi surface wasn't checked. With an eighth of the points on the mesh for the Fermi surface, the resistivity comes out 2% lower, and the wire's differs by 1%. The full mesh's density of states is within 3% of the converged one. The phonons' own mesh wasn't refined."]}, "run_times": {"this_property": ["r²SCAN single point, 2 runs (28 atoms): 5 s (7×7×7 k-mesh) and 7 s (4×4×4 k-mesh) on 4 vCPUs (AMD EPYC).", "r²SCAN relaxation (28 atoms, 5×5×5 k-mesh, 2 steps): 4 s on 16 vCPUs (Intel Xeon).", "r²SCAN DFPT electron–phonon coupling with its ground state, Boltzmann resistivity and Eliashberg equations (28 atoms, 4×4×4 k-mesh, 2×2×2 q-mesh, 12×12×12 fine k- and q-mesh): 15 min on 16 vCPUs (AMD EPYC).", "Together these used 4.0 vCPU-hours."]}}